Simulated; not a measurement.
{"formula": "C6H16CoN10O8", "space_group": "P-1", "property": "electric field gradients and quadrupole couplings", "method": {"name": "r²SCAN+rVV10", "program": "dft", "known_error": "In our tests on 74 crystals, none a known magnet or with a U, 83 quadrupole couplings lay typically 10% from the measured ones, but small ones can be far off, and in four salts with nearly degenerate d orbitals Fe's Mössbauer splittings were mostly 1.6 to 3 times too large."}, "notes": ["The gradients are for atoms at rest. Vzz is the tensor's principal value of largest size. A coupling is the size of eQVzz/h, for the isotope's tabulated quadrupole moment Q (Stone, IAEA, INDC(NDS)-0833, 2021). A site's number counts its element's sites in the structure's order.", "The gradients are those of the magnetic state, whose order, uneven filling of the orbitals or slight distortion can give a site a gradient or an asymmetry that the structure's symmetry forbids. Where it makes a site's atoms differ, the largest is given. An NQR line leaves out the hyperfine field of that order, which would split it.", "Our tests had no ²H, and no ¹⁴N in a molecule. Where water or a CH₃, NH₃ or NH₄ group turns, a measured coupling is an average, and can be far smaller.", "The remaining notes are on the crystal's structure and ground state.", "Without a U, the gap in r²SCAN+rVV10 of a compound with moments on an open d shell can be several times too narrow.", "r²SCAN+rVV10 can choose the wrong magnetic order, or give one to a crystal that really has none."], "caution": "Some of these results are doubtful; see the notes after them.", "values": {"sites": {"Co": {"Vzz_1e21_V_per_m2": 10.6, "asymmetry": 0.7, "Vzz_axis": "at 62° to its shortest bond (to O)", "isotope": "59Co", "quadrupole_coupling_size_MHz": 108, "highest_NQR_line_MHz": 21.9}, "C1": {"Vzz_1e21_V_per_m2": -1.58, "asymmetry": 0.7}, "C2": {"Vzz_1e21_V_per_m2": 3.77, "asymmetry": 0.41}, "C3": {"Vzz_1e21_V_per_m2": 3.87, "asymmetry": 0.33}, "O1": {"Vzz_1e21_V_per_m2": -14.1, "asymmetry": 0.66, "isotope": "17O", "quadrupole_coupling_size_MHz": 8.75, "highest_NQR_line_MHz": 2.45}, "O2": {"Vzz_1e21_V_per_m2": -12.4, "asymmetry": 0.87, "isotope": "17O", "quadrupole_coupling_size_MHz": 7.68, "highest_NQR_line_MHz": 2.08}, "O3": {"Vzz_1e21_V_per_m2": -11.5, "asymmetry": 0.72, "isotope": "17O", "quadrupole_coupling_size_MHz": 7.09, "highest_NQR_line_MHz": 1.97}, "O4": {"Vzz_1e21_V_per_m2": -11.7, "asymmetry": 0.74, "isotope": "17O", "quadrupole_coupling_size_MHz": 7.26, "highest_NQR_line_MHz": 2.0}, "N1": {"Vzz_1e21_V_per_m2": 7.96, "asymmetry": 0.98, "isotope": "14N", "quadrupole_coupling_size_MHz": 3.93, "highest_NQR_line_MHz": 3.92}, "N2": {"Vzz_1e21_V_per_m2": 7.33, "asymmetry": 0.76, "isotope": "14N", "quadrupole_coupling_size_MHz": 3.62, "highest_NQR_line_MHz": 3.41}, "N3": {"Vzz_1e21_V_per_m2": -8.86, "asymmetry": 0.49, "isotope": "14N", "quadrupole_coupling_size_MHz": 4.38, "highest_NQR_line_MHz": 3.82}, "N4": {"Vzz_1e21_V_per_m2": -7.77, "asymmetry": 0.42, "isotope": "14N", "quadrupole_coupling_size_MHz": 3.84, "highest_NQR_line_MHz": 3.29}, "N5": {"Vzz_1e21_V_per_m2": -8.33, "asymmetry": 0.45, "isotope": "14N", "quadrupole_coupling_size_MHz": 4.12, "highest_NQR_line_MHz": 3.55}, "H1": {"Vzz_1e21_V_per_m2": 3.22, "asymmetry": 0.15, "isotope": "2H", "quadrupole_coupling_size_MHz": 0.223, "highest_NQR_line_MHz": 0.175}, "H2": {"Vzz_1e21_V_per_m2": 3.73, "asymmetry": 0.1, "isotope": "2H", "quadrupole_coupling_size_MHz": 0.258, "highest_NQR_line_MHz": 0.2}, "H3": {"Vzz_1e21_V_per_m2": 3.48, "asymmetry": 0.13, "isotope": "2H", "quadrupole_coupling_size_MHz": 0.241, "highest_NQR_line_MHz": 0.188}, "H4": {"Vzz_1e21_V_per_m2": 3.15, "asymmetry": 0.13, "isotope": "2H", "quadrupole_coupling_size_MHz": 0.217, "highest_NQR_line_MHz": 0.17}, "H5": {"Vzz_1e21_V_per_m2": 2.52, "asymmetry": 0.1, "isotope": "2H", "quadrupole_coupling_size_MHz": 0.174, "highest_NQR_line_MHz": 0.135}, "H6": {"Vzz_1e21_V_per_m2": 3.08, "asymmetry": 0.22, "isotope": "2H", "quadrupole_coupling_size_MHz": 0.213, "highest_NQR_line_MHz": 0.171}, "H7": {"Vzz_1e21_V_per_m2": 3.18, "asymmetry": 0.19, "isotope": "2H", "quadrupole_coupling_size_MHz": 0.22, "highest_NQR_line_MHz": 0.175}, "H8": {"Vzz_1e21_V_per_m2": 2.68, "asymmetry": 0.08, "isotope": "2H", "quadrupole_coupling_size_MHz": 0.185, "highest_NQR_line_MHz": 0.142}}}, "structure": {"cell": {"a": 5.994, "b": 6.334, "c": 9.281, "alpha": 80.98, "beta": 85.09, "gamma": 77.44}, "sites": [["Co", "1a", 0, 0, 0], ["C", "2i", 0.2729, 0.2817, 0.4542], ["C", "2i", 0.4255, 0.4176, 0.2064], ["C", "2i", 0.4316, 0.7917, 0.8429], ["O", "2i", 0.1171, 0.9002, 0.2094], ["O", "2i", 0.1968, 0.2465, 0.9508], ["O", "2i", 0.2688, 0.7657, 0.9328], ["O", "2i", 0.4829, 0.9732, 0.7924], ["N", "2i", 0.0276, 0.3922, 0.282], ["N", "2i", 0.0719, 0.2364, 0.5079], ["N", "2i", 0.0721, 0.6916, 0.6021], ["N", "2i", 0.2472, 0.3776, 0.3145], ["N", "2i", 0.4652, 0.2486, 0.5247], ["H", "2i", 0.0359, 0.8719, 0.305], ["H", "2i", 0.1169, 0.377, 0.8908], ["H", "2i", 0.2478, 0.9639, 0.2215], ["H", "2i", 0.3164, 0.1712, 0.8857], ["H", "2i", 0.3483, 0.5245, 0.1118], ["H", "2i", 0.3859, 0.73, 0.5321], ["H", "2i", 0.4759, 0.1388, 0.6177], ["H", "2i", 0.4619, 0.4975, 0.7488]], "relaxed_in": "r²SCAN+rVV10", "starting_structure": "a measured one from the Crystallography Open Database"}, "ground_state": {"method": "r²SCAN+rVV10", "program": "dft", "energy_above_hull_meV_per_atom": 172, "magnetic_order": "ferromagnetic", "kind_of_order_is_decided_in_this_method": false}, "notes_on_the_results": {"notes": ["By Löwdin's projections, Co's d orbitals hold 7.25 electrons, and dxy + dx²−y² − (dxz + dyz)/2 − dz² is +0.39, with z along the axis of Vzz. These counts move charge from anions to cations, so they compare only between sites with like neighbours, and to about 0.03 electron. A positive imbalance makes Vzz more positive, but uneven p orbitals, which aren't counted, often outweigh it.", "Where the asymmetry is near 1, Vzz's sign and axis say little.", "The remaining notes are on the crystal's structure and ground state.", "Its volume ends 6% smaller than in the measured structure from which it began. The calculation leaves out thermal and zero-point expansion.", "The magnetic order is undecided, since the lowest states are too close to rank with confidence."]}, "run_times": {"this_property": ["r²SCAN+rVV10 single point with electric field gradients (41 atoms, 120 k-points, spin-polarised): 2.2 min on 16 vCPUs (Intel Xeon).", "r²SCAN+rVV10 single point (41 atoms, 120 k-points, spin-polarised): 1.8 min on 16 vCPUs (Intel Xeon).", "Together these used 63 vCPU-minutes."]}}